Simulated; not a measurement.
{"formula": "CsNaMgI4", "space_group": "P2_1/m", "property": "relaxed structure and formation energy", "method": {"name": "r²SCAN+rVV10", "program": "our DFT code"}, "notes": ["A learned potential took the relaxation's first steps, and DFT finished it. No distortion of lower symmetry was looked for, except any that an order of spins or orbitals brings, so the crystal may be unstable against one.", "The values with spin–orbit coupling rest on a further run, with no atom moved. All the others leave it out. In our tests on six compounds, our DFT code and VASP differed by 0.01 eV per atom on average in the coupling's effect on the formation energy.", "The hull is built from a list of measured and predicted phases of these elements, in the same method. Most of those were relaxed by a learned potential and then loosely by DFT, which in a few left the potential's cell as it was.", "A label such as I1 counts that element's sites, in the structure's order.", "The formation energy is relative to bcc Cs, bcc Na, hcp Mg and solid I₂.", "Our list of phases has no other structure of this formula, so none was compared.", "The gap of a halide in r²SCAN+rVV10 is typically 25 to 35% too narrow, by our tests.", "With spin–orbit coupling a gap in r²SCAN+rVV10 is usually too narrow, so it needn't be nearer the real one than the gap without."], "values": {"formation_energy_eV_per_atom": -1.428, "energy_above_hull_meV_per_atom": 49, "cohesive_energy_eV_per_atom": 2.79, "band_gap_eV": 4.17, "gap_is_direct": true, "least_direct_gap_eV": 4.17, "density_g_per_cm3": 3.88, "volume_Å3_per_atom": 42.0, "magnetic_order": "none", "formation_energy_with_spin_orbit_eV_per_atom": -1.412, "band_gap_with_spin_orbit_eV": 3.95, "least_direct_gap_with_spin_orbit_eV": 3.95, "dimensions_of_bonding": 3, "is_polar": false, "nearest_neighbours_Å": {"Mg–I": 2.69, "Na–I": 3.09, "Cs–I": 3.72}, "neighbours": {"Cs": "9 I at 3.72 to 4.28 Å and 1 Mg at 4.25 Å", "Na": "6 I (5 at 3.09 to 3.34 and 1 at 3.88 Å) and 1 Mg at 3.78 Å [NaI₆ trigonal prism; 2 more I at 4.48 Å]", "Mg": "4 I (1 at 2.69, 1 at 2.71 and 2 at 2.74 Å) [MgI₄ tetrahedron, angles 99 to 115°]", "I1": "1 Mg at 2.69 Å, 1 Na at 3.09 Å and 1 Cs at 3.72 Å", "I2": "1 Mg at 2.71 Å, 1 Na at 3.88 Å and 4 Cs (1 at 3.89, 2 at 4.22 and 1 at 4.28 Å)", "I3": "1 Mg at 2.74 Å, 2 Na at 3.24 and 3.34 Å and 2 Cs at 3.93 and 3.99 Å"}, "lowest_mixture_of_other_formulas": [{"formula": "CsMgI3", "space_group": "P6_3/mmc", "share_of_atoms": 0.714, "formation_energy_eV_per_atom": -1.478, "structure_is_from": "the Materials Project"}, {"formula": "NaI", "space_group": "Fm-3m", "share_of_atoms": 0.286, "formation_energy_eV_per_atom": -1.472, "structure_is_from": "the Materials Project"}], "energy_above_that_mixture_meV_per_atom": 49}, "structure": {"cell": {"a": 7.418, "b": 8.144, "c": 10.243, "beta": 108.13}, "sites": [["Cs", "2e", 0.2272, 0.25, 0.057], ["Na", "2e", 0.2023, 0.25, 0.5421], ["Mg", "2e", 0.7823, 0.25, 0.6769], ["I", "2e", 0.5358, 0.25, 0.4213], ["I", "2e", 0.6222, 0.25, 0.8811], ["I", "4f", 0.0336, -0.0052, 0.7166]], "relaxed_in": "r²SCAN+rVV10", "before_relaxation": {"source": "a calculated one from the Alexandria database", "space_group": "P2_1/m", "cell": {"a": 7.676, "b": 8.506, "c": 10.492, "beta": 106.71}, "sites": [["Cs", "2e", 0.2363, 0.25, 0.0611], ["Na", "2e", 0.1713, 0.25, 0.5237], ["Mg", "2e", 0.7773, 0.25, 0.683], ["I", "2e", 0.5287, 0.25, 0.439], ["I", "2e", 0.6484, 0.25, 0.8992], ["I", "4f", 0.0231, 0.0038, 0.7128]]}}, "notes_on_the_results": {"notes": ["Through its 6 I, Na shares edges with 2 Na and 2 Mg, and corners with 2 Mg. Through its 4 I, Mg shares edges with 2 Na, and corners with 2 Na. That count leaves out Cs.", "No moments survive from a start with parallel spins.", "The band gap is direct, at Γ."], "on_the_method": {"known_error": "On compounds with a large volume per atom in our tests, it missed measured formation enthalpies by 0.06 eV per atom and volumes by 1.7% on average. Its competing phases and elements may have used any of our builds. Put on one zero, their energies agreed within 0.13 meV per atom in nine of ten, but about one magnetic run in fifty ended in another state."}}, "run_times": {"relaxation_and_ground_state": ["The learned potential PET-MAD, first guess at the structure, which DFT may not use (14 atoms): 14 s on 4 vCPUs (AMD EPYC).", "Our DFT code, r²SCAN+rVV10 single point (14 atoms, 3×3×3 k-mesh, spin-polarised): 10 s on 16 vCPUs (Intel Xeon).", "Our DFT code, r²SCAN+rVV10 single point (14 atoms, 12 k-points): 8 s on 4 vCPUs (Intel Xeon).", "Our DFT code, r²SCAN+rVV10 relaxation, 2 runs (14 atoms): 27 s (3×3×3 k-mesh, 8 steps) and 41 s (72 k-points, 2 steps) on 16 vCPUs (Intel Xeon).", "Our DFT code, r²SCAN+rVV10 single point with band energies, 2 runs (14 atoms, 3×3×3 k-mesh): 12 s (bands at 21 k-points) and 14 s (bands at 68 k-points) on 16 vCPUs (Intel Xeon).", "Our DFT code, r²SCAN+rVV10+SOC single point with band energies, 2 runs (14 atoms, 12 k-points): 28 s (with a search for the band edges over many further k-points) and 34 s (bands at 12 k-points) on 16 vCPUs (Intel Xeon).", "Together these used 46 vCPU-minutes."]}}